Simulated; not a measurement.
{"formula": "IrSn2", "space_group": "Fm-3m", "property": "relaxed structure and ground state", "method": {"name": "SCAN", "program": "VASP 6.6.1", "in_general": "The crystal is relaxed with density functional theory in VASP, a plane-wave PAW code, using SCAN, a meta-GGA functional, with spin. DFT starts from a learned potential's guess (PET-MAD or PET-OMat) where that lies near the starting structure, and from the starting structure too where the guess goes far. A few collinear magnetic orders are tried wherever a moment survives, and the relaxation keeps the starting symmetry unless such an order lowers it. All this is at 0 K, for perfectly ordered crystals, without zero-point energy, spin–orbit coupling, a Hubbard U or long-range dispersion forces. VASP gives the energies, forces and stresses, and our own optimiser moves the atoms and the cell, with the stress corrected for the finite cutoff."}, "structure": {"cell": {"a": 6.318}, "sites": [["Ir", "4a", 0, 0, 0], ["Sn", "8c", 0.25, 0.25, 0.25]], "relaxed_in": "SCAN", "starting_structure": "a measured one from the Crystallography Open Database", "before_relaxation": {"space_group": "Fm-3m", "cell": {"a": 6.338}, "sites": [["Ir", "4a", 0, 0, 0], ["Sn", "8c", 0.25, 0.25, 0.25]]}}, "values": {"volume_Å3_per_atom": 21.02, "density_g_per_cm3": 11.32, "formation_energy_eV_per_atom": -0.351, "band_gap_eV": 0.0, "magnetic_order": "none"}, "measured": ["Measured at an unlisted temperature: a = 6.338 Å (Wyckoff, Crystal Structures, volume 1, 1963; COD 9009019). The relaxed volume is 0.9% smaller."], "notes_on_the_results": {"notes": ["Relaxed IrSn₂: space group Fm-3m, 3 atoms in the primitive cell, 21.02 Å³ per atom, 11.32 g/cm³", "Neighbours: Ir has 8 Sn at 2.74 Å [cube]. Sn has 4 Ir at 2.74 Å and 6 Sn at 3.16 Å.", "Formation energy: −0.351 eV per atom, from fcc Ir (space group Fm-3m) and grey Sn (space group Fd-3m).", "Magnetism: no moments. No lower state came from starting with parallel spins.", "Band gap (SCAN): none, so it is a metal. The density of states at the Fermi level, averaged over about 0.1 eV, is 0.41 per eV per atom."]}, "run_times": {"this_calculation": ["VASP, SCAN single point, 3 runs (3 atoms, light settings): from 35 s (7×7×7 k-mesh) to 66 s (7×7×7 k-mesh, spin-polarised) on 4 vCPUs (AMD EPYC), summing to 2.8 min.", "The learned potential PET-OMat, finite-difference Hessian to precondition DFT's relaxation, 2 runs (3 atoms): 7 to 9 s each on 4 vCPUs.", "VASP, SCAN relaxation, 2 runs (3 atoms, 3 steps): 2.5 min (7×7×7 k-mesh) and 3.6 min (12×12×12 k-mesh) on 4 vCPUs (AMD EPYC).", "VASP, SCAN single point with band energies (3 atoms, 9×9×9 k-mesh, bands at 72 k-points): 97 s on 4 vCPUs (AMD EPYC).", "Together these used 43 vCPU-minutes."]}}